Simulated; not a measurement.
{"material": "amorphous Ta₇₆Nb₂₄ oxide", "nominal_atomic_percent": {"Nb": 6.86, "O": 71.43, "Ta": 21.71}, "how_its_cells_were_made": "The learned potential PET-MAD-S 1.6 cooled 6 melts of about 98 atoms (starting temperature 3900 to 4300 K) at 86 to 95 K/ps, with its pressure corrected to DFT's, to 45% of their starting temperature, and then to 300 K in a few ps. VASP, in r²SCAN+rVV10 without spin, then relaxed each glass's atoms and volume at 0 K. Springs kept the hot anions from pairing. So fast a quench leaves more disorder than a real glass has, and the composition may really crystallise or unmix.", "cell": "Number 4 of 6. One cell's values scatter about the glass's.", "atoms_in_the_cell": {"Nb": 7, "O": 70, "Ta": 21}, "structure": {"method": "A learned potential's quench, last relaxed in r²SCAN+rVV10 by our DFT code.", "cubic_cell_side_angstrom": 11.133, "positions_angstrom": {"Nb": [[2.49, 8.92, 5.19], [8.75, 6.26, 2.73], [1.82, 0.94, 6.48], [5.44, 8.63, 6.26], [6.43, 3.7, 4.03], [5.22, 2.72, 7.5], [6.1, 10.36, 10.69]], "O": [[2.02, 0.01, 10.91], [3.65, 0.87, 1.95], [11.08, 2.04, 10.82], [0.42, 5.93, 2.54], [4.24, 10.14, 5.32], [5.83, 10.78, 3.42], [9.44, 1.07, 8.42], [6.58, 3.55, 2.07], [1.75, 7.73, 3.74], [5.78, 7.11, 7.47], [9.05, 9.56, 7.73], [6.27, 2.78, 10.87], [4.12, 3.74, 0.91], [6.66, 1.57, 7.72], [2.05, 4.79, 0.21], [5.49, 3.45, 5.85], [5.18, 2.15, 3.42], [7.39, 9.55, 0.9], [4.54, 10.94, 9.71], [7.39, 10.8, 9.54], [9.13, 5.3, 1.13], [9.95, 7.87, 2.19], [5.02, 8.92, 1.51], [0.35, 9.07, 8.91], [0.17, 1.63, 5.97], [7.86, 2.73, 4.82], [3.62, 8.59, 7.04], [10.3, 6.64, 8.42], [10.69, 3.7, 7.65], [0.7, 5.61, 6.29], [3.48, 2.36, 10.12], [1.3, 8.28, 6.41], [7.85, 7.58, 9.12], [10.97, 4.58, 9.98], [8.78, 3.27, 9.74], [4.99, 4.15, 8.71], [7.7, 5.08, 3.79], [2.34, 10.66, 7.92], [3.08, 8.61, 9.94], [2.36, 8.79, 1.19], [6.98, 5.43, 10.38], [6.47, 9.93, 7.04], [3.64, 1.69, 7.55], [5.92, 0.59, 0.78], [3.97, 7.48, 4.87], [3.49, 6.59, 1.8], [5.61, 8.34, 10.3], [8.7, 0.52, 5.93], [0.1, 3.59, 1.83], [6.36, 8.43, 4.62], [1.46, 10.57, 5.51], [1.18, 1.62, 8.5], [4.34, 6.18, 10.38], [5.01, 5.09, 3.82], [9.59, 8.76, 10.81], [0.57, 6.98, 0.32], [0.26, 9.74, 1.93], [10.47, 3.7, 4.6], [9.83, 1.26, 3.35], [3.05, 1.48, 5.07], [1.81, 6.76, 8.53], [8.77, 2.68, 1.24], [2.77, 10.22, 3.39], [9.86, 6.41, 4.35], [2.2, 4.33, 8.8], [7.29, 7.31, 2.37], [0.98, 1.08, 2.18], [2.18, 4.96, 4.16], [8.4, 9.78, 3.11], [9.65, 0.19, 0.82]], "Ta": [[9.71, 8.34, 8.99], [2.08, 8.57, 8.32], [8.0, 0.04, 7.6], [5.2, 2.33, 1.37], [0.28, 5.05, 0.63], [9.61, 1.94, 4.98], [7.78, 3.81, 0.03], [0.79, 7.83, 1.99], [9.31, 9.63, 1.37], [0.55, 5.31, 8.2], [6.64, 9.19, 2.84], [3.51, 4.32, 10.17], [3.93, 7.85, 0.36], [2.01, 10.82, 1.65], [6.22, 6.8, 9.32], [10.52, 2.44, 9.05], [3.53, 6.12, 3.63], [2.86, 0.74, 9.4], [4.13, 0.43, 3.89], [10.44, 1.88, 1.48], [0.24, 5.28, 4.52]]}}, "density": {"method": "The volume that VASP's r²SCAN+rVV10 gave after the learned potential's quench.", "known_error": "It was 4% from the measured density (root mean square) in 45 oxide glasses and dense films.", "g_per_cm3": 6.7}, "thermal_conductivity": {"method": "Calculated by the harmonic theory of Allen and Feldman, in r²SCAN+rVV10 without spin, by our plane-wave PAW DFT code. That relaxed the cell's atoms again at its volume, to 0.003 eV/Å, and found its force constants by perturbation theory, at 500 eV and Γ. They were interpolated to 4×4×4 wavevectors, with the long-ranged forces of the Born charges. A mode's diffusivity sums its couplings to the others by the heat flux, and we gave that sum's delta function a Gaussian's standard deviation of 1.1 meV, which is four spacings of the lower half of the modes. The modes have Bose–Einstein statistics, and the structure is frozen at every temperature. Anharmonicity, the long free paths of sound waves, any electrons' heat and a film's interfaces are left out.", "known_error": "It usually reads low, and it failed its check on films. For about 55 bulk oxide glasses at room temperature, it gave a median 0.8 of the measured value, and 0.65 to 1.1 for eight in ten. About a quarter of those were measured as diffusivities, which we multiplied by our own heat capacities. For 19 oxide and nitride films the median was 0.8 too, but that range was 0.5 to 1.6, and it predicted the changes between one laboratory's films no better than assuming none. In–Zn and In–Ga–Zn oxides read 0.45 to 0.75, and no oxide of Hf or Zr could be checked. Other temperatures are nearly unchecked, and the cold values can be much lower still, as Si₃N₄'s was at 100 K.", "at_300_k_w_per_m_k": 0.757, "along_x_y_and_z_at_300_k_w_per_m_k": [0.784, 0.763, 0.725], "by_temperature_w_per_m_k": {"100 K": 0.408, "150 K": 0.547, "200 K": 0.641, "250 K": 0.708, "300 K": 0.757, "400 K": 0.822, "500 K": 0.859, "600 K": 0.883}}, "dielectric_response": {"method": "Perturbation theory in r²SCAN+rVV10 by our DFT code, on a shifted 2×2×2 mesh, with the ions' part from the harmonic modes at Γ. One soft mode can dominate that part in a cell.", "known_error": "These weren't themselves checked against measurements. In 356 oxide cells both constants were a median 2% above those of a method in VASP, whose static constant erred by about 25% against measured oxides. That one was 1.6 to 1.8 times too high for five of nine films with much La or Zr, and only 0.4 to 0.6 of the four highest measured constants, those of Nb₂O₅, SrTa₂O₆, LaLuO₃ and a bismuth borate.", "electronic_dielectric_constant": 4.51, "static_dielectric_constant": 23.4, "mean_born_charges_e": {"Nb": 6.26, "O": -2.63, "Ta": 6.68}}, "run_times": ["r²SCAN+rVV10 relaxation, perturbation theory with a field and Allen–Feldman sums in our DFT code (98 atoms): 538 s on 16 vCPUs (AMD EPYC)."]}